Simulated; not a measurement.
{"material": "amorphous As₁₆Ge₁₄Si₁₁Se₅₉", "family": "chalcogenide glasses", "design": {"Ge": 14, "As": 16, "Sb": 0, "Si": 11, "Ga": 0, "chalcogens": {"Se": 100}}, "nominal_atomic_percent": {"As": 16, "Ge": 14, "Si": 11, "Se": 59.0}, "method": "A learned potential (a NEP fitted to r²SCAN-D3) cooled 16 melts of about 400 atoms from 1400 K at 0.5 K/ps in LAMMPS. The melts were cooled under 0.1 GPa, which was then released. The densities and neighbours are the potential's, at 300 K, over the 16 that stayed amorphous. The mean coordination counts an atom's neighbours, which lie within 1.18 times the sum of the covalent radii. The neighbours are counted in the same way. The rest are means over small cells, which the potential quenched faster. r²SCAN-D3 in the DFT code relaxed the atoms without spin, in a cell whose volume the potential had set, and HSE06 was run on the result. A gap lies between a cell's highest filled and lowest empty levels at Γ. The gap without tail states leaves about four orbitals per hundred atoms out of each band. The formation energy is from the elements' crystals, with no correction. The quench is many orders of magnitude faster than any real melt's, and the glass has no hydrogen or pores, so a deposited film may be denser or lighter. This composition may crystallise or unmix when it is really melted. In tests r²SCAN-D3 lowered the potential's resting cells by 20 to 75 meV/atom, so the potential's structures are approximate.", "check_against_measurements": {"summary": "This method's density was compared with 44 bulk chalcogenide glasses. It was 5% low on average and 12% low at worst, and a change between any two was off by 4.4% (root mean square). Between like glasses of one series it did no better than keeping the volume of an atom constant. The error follows the composition, for a reason that is unchecked. Ge–As–Se glasses with at most 25% Ge and at least 60% Se were 6 to 10% too light and GeS₂ 12%, while selenides with 33 to 40% Ge were within 2%, glasses with Ga within about 3%, and tellurides 0 to 5% too light. The number density is the same quantity over the known mean mass, so it has the same errors. No deposited film was compared, and nor was any gap, formation energy or coordination number.", "properties": {"density": {"bar": "met", "least_change_taken_as_resolved": "13%"}, "number density": {"bar": "met", "least_change_taken_as_resolved": "13%"}}}, "density_g_per_cm3": {"mean": 3.813, "standard_error": 0.008}, "atoms_per_nm3": {"mean": 31.96, "standard_error": 0.068}, "mean_coordination": {"mean": 2.664, "standard_error": 0.002}, "formation_energy_ev_per_atom": {"mean": -0.197, "standard_error": 0.008}, "r2scan_gap_ev": {"mean": 1.128, "standard_error": 0.155}, "r2scan_gap_without_tail_states_ev": {"mean": 1.813, "standard_error": 0.081}, "hse06_gap_ev": {"mean": 1.566, "standard_error": 0.184}, "hse06_gap_without_tail_states_ev": {"mean": 2.335, "standard_error": 0.092}, "each_glass_density_g_per_cm3": [3.799, 3.788, 3.867, 3.866, 3.86, 3.794, 3.815, 3.793, 3.831, 3.824, 3.815, 3.817, 3.787, 3.748, 3.811, 3.786], "neighbours": {"As": {"As": {"number": 0.861, "distance_angstrom": 2.518}, "Ge": {"number": 0.303, "distance_angstrom": 2.496}, "Si": {"number": 0.037, "distance_angstrom": 2.417}, "Se": {"number": 1.799, "distance_angstrom": 2.43}}, "Ge": {"As": {"number": 0.346, "distance_angstrom": 2.496}, "Ge": {"number": 0.096, "distance_angstrom": 2.529}, "Si": {"number": 0.004, "distance_angstrom": 2.476}, "Se": {"number": 3.411, "distance_angstrom": 2.408}}, "Si": {"As": {"number": 0.054, "distance_angstrom": 2.417}, "Ge": {"number": 0.006, "distance_angstrom": 2.476}, "Se": {"number": 3.942, "distance_angstrom": 2.293}}, "Se": {"As": {"number": 0.488, "distance_angstrom": 2.43}, "Ge": {"number": 0.809, "distance_angstrom": 2.408}, "Si": {"number": 0.735, "distance_angstrom": 2.293}, "Se": {"number": 0.009, "distance_angstrom": 2.371}}}, "small_cells": {"asked": 6, "relaxed": 6, "with_hse06": 6, "whose_relaxation_ended_early": 0, "with_crystalline_order": 0}, "run_times": ["a learned potential's quench at 0.5 K/ps in LAMMPS, 4 melts to a run, 4 runs (400 atoms): 6,485 to 6,581 s each on 4 vCPUs (AMD EPYC).", "a learned potential's quench of 6 small cells in LAMMPS (78 atoms): 220 s on 4 vCPUs (AMD EPYC).", "r²SCAN-D3 relaxation, 6 runs (76 to 82 atoms): 81 to 392 s each on 16 vCPUs (AMD EPYC, Intel Xeon).", "r²SCAN-D3 single point, 6 runs (76 to 82 atoms): 10 to 27 s each on 16 vCPUs (AMD EPYC, Intel Xeon).", "HSE06 single point, 6 runs (76 to 82 atoms): 27 to 102 s each on 16 vCPUs (AMD EPYC, Intel Xeon)."]}